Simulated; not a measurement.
{"material": "amorphous Ge₁₁Se₆₆Te₂₃", "nominal_atomic_percent": {"Ge": 11.0, "Se": 66.0, "Te": 23.0}, "how_its_cells_were_made": "A learned potential (a NEP) cooled 6 melts of about 100 atoms (starting temperature 1200 K) at 0.7 K/ps, under 0.3 GPa, and another, PET-MAD, annealed them. VASP, in r²SCAN+rVV10 without spin, then relaxed each glass's atoms and volume at 0 K. The melts were cooled under a load, which was chosen to bring six trial glasses near their measured densities. So fast a quench leaves more disorder than a real glass has, and the composition may really crystallise or unmix.", "cell": "Number 1 of 6. One cell's values scatter about the glass's.", "atoms_in_the_cell": {"Ge": 11, "Se": 66, "Te": 23}, "structure": {"method": "A learned potential's quench, last relaxed in r²SCAN+rVV10 by our DFT code.", "cubic_cell_side_angstrom": 14.779, "positions_angstrom": {"Ge": [[3.63, 0.82, 0.14], [4.58, 4.14, 13.6], [11.9, 6.73, 11.46], [6.17, 6.88, 11.9], [7.74, 3.72, 11.98], [0.06, 4.91, 2.37], [4.25, 8.56, 4.57], [6.21, 8.81, 6.99], [14.55, 7.99, 9.5], [11.11, 3.73, 10.83], [6.21, 3.02, 5.98]], "Se": [[5.8, 11.56, 0.04], [9.76, 13.66, 11.13], [11.08, 7.24, 5.91], [2.51, 10.09, 4.22], [13.07, 5.08, 3.98], [12.62, 13.66, 13.81], [9.14, 2.41, 10.56], [3.14, 14.55, 2.24], [3.14, 12.86, 9.76], [4.12, 7.03, 2.76], [6.54, 9.2, 12.25], [8.05, 5.83, 10.93], [12.37, 8.5, 8.62], [4.46, 3.7, 7.51], [4.27, 6.56, 10.49], [1.39, 3.0, 2.87], [10.05, 10.44, 4.07], [10.73, 10.71, 1.75], [10.49, 8.58, 12.02], [11.73, 11.52, 13.45], [14.26, 11.44, 9.01], [5.11, 0.89, 5.6], [0.99, 7.03, 1.77], [5.48, 3.02, 11.68], [1.35, 14.36, 9.6], [8.07, 3.2, 7.36], [2.64, 3.38, 6.05], [0.93, 6.11, 8.67], [13.64, 4.39, 0.39], [8.62, 1.17, 4.3], [4.59, 2.9, 0.83], [2.82, 6.97, 12.28], [9.51, 11.99, 12.67], [1.56, 1.43, 13.89], [14.68, 5.8, 6.51], [10.3, 12.49, 5.13], [14.14, 7.47, 11.8], [1.3, 3.18, 9.73], [12.94, 10.44, 7.37], [4.25, 7.51, 6.71], [9.36, 5.7, 2.51], [2.58, 1.41, 10.53], [6.4, 9.68, 4.76], [8.5, 3.18, 14.18], [8.91, 9.66, 0.57], [4.6, 12.48, 13.01], [6.07, 10.61, 8.52], [13.16, 14.55, 7.82], [11.34, 4.92, 12.89], [10.47, 12.53, 9.11], [4.5, 13.82, 8.09], [12.74, 2.03, 10.64], [8.16, 7.65, 7.7], [2.34, 4.8, 13.11], [1.64, 11.8, 14.33], [14.47, 3.42, 11.44], [1.21, 9.83, 9.03], [0.53, 11.77, 12.25], [1.89, 5.5, 5.28], [14.14, 13.78, 11.93], [5.97, 5.99, 14.12], [8.13, 7.58, 3.34], [5.87, 4.6, 4.22], [11.45, 5.6, 9.38], [6.76, 0.34, 1.66], [5.06, 14.76, 13.17]], "Te": [[10.57, 14.76, 7.84], [8.71, 6.3, 5.52], [13.52, 12.68, 2.47], [10.33, 2.47, 5.67], [8.04, 13.77, 5.56], [0.08, 1.6, 1.22], [4.88, 8.83, 1.01], [5.44, 13.96, 3.57], [3.81, 12.2, 6.14], [14.7, 10.64, 1.07], [3.89, 11.2, 2.07], [13.45, 7.09, 0.58], [7.85, 9.78, 10.16], [13.96, 1.8, 6.52], [10.3, 1.3, 13.58], [12.13, 7.41, 3.46], [8.62, 13.39, 1.41], [12.62, 1.3, 4.18], [9.72, 7.51, 14.29], [7.35, 4.01, 2.24], [10.52, 0.61, 1.43], [1.58, 13.9, 5.68], [14.42, 12.12, 5.0]]}}, "density": {"method": "The volume that VASP's r²SCAN+rVV10 gave after the learned potential's quench.", "known_error": "It was about 4% under the measured density in 32 chalcogenide glasses and films.", "g_per_cm3": 4.6}, "thermal_conductivity": {"method": "Calculated by the harmonic theory of Allen and Feldman, in r²SCAN+rVV10 without spin, by our plane-wave PAW DFT code. That relaxed the cell's atoms again at its volume, to 0.003 eV/Å, and found its force constants by perturbation theory, at 300 eV and Γ. They were interpolated to 4×4×4 wavevectors, with the long-ranged forces of the Born charges. A mode's diffusivity sums its couplings to the others by the heat flux, and we gave that sum's delta function a Gaussian's standard deviation of 0.33 meV, which is four spacings of the lower half of the modes. The modes have Bose–Einstein statistics, and the structure is frozen at every temperature. Anharmonicity, the long free paths of sound waves, any electrons' heat and a film's interfaces are left out.", "known_error": "It usually reads low, and it failed its check on changes. For about 35 chalcogenide glasses and films at room temperature, it gave a median of about 0.75 of the measured value, and 0.6 to 1.15 for eight in ten. Most bulk selenides read about 0.7, as did Ge₂Sb₂Te₅, the best-measured film, while one laboratory's films and two Te-rich glasses mostly read high. It followed the changes among bulk Ge–Ga–Se glasses, but among like tellurides it did worse than assuming none. Other temperatures are unchecked, and many such glasses soften or crystallise below 600 K.", "at_300_k_w_per_m_k": 0.119, "along_x_y_and_z_at_300_k_w_per_m_k": [0.125, 0.112, 0.12], "by_temperature_w_per_m_k": {"100 K": 0.111, "150 K": 0.115, "200 K": 0.117, "250 K": 0.118, "300 K": 0.119, "400 K": 0.119, "500 K": 0.12, "600 K": 0.12}}, "dielectric_response": {"method": "Perturbation theory in r²SCAN+rVV10 by our DFT code, on one shifted k-point, with the ions' part from the harmonic modes at Γ. One soft mode can dominate that part in a cell.", "known_error": "These weren't checked against measurements, and defect levels in a quenched cell's gap can inflate them. In 99 chalcogenide cells the electronic constant was a median 6% above that of a method in VASP, and the static one 9%.", "electronic_dielectric_constant": 9.33, "static_dielectric_constant": 17.0, "mean_born_charges_e": {"Ge": 2.46, "Se": -0.66, "Te": 0.71}}, "run_times": ["r²SCAN+rVV10 relaxation, perturbation theory with a field and Allen–Feldman sums in our DFT code (100 atoms): 1,363 s on 16 vCPUs (AMD EPYC)."]}